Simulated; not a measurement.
{"formula": "Sr3Hf2TiO9", "space_group": "P-3m1", "property": "band gap under pressure", "method": {"name": "r²SCAN, from cells of slightly less and more volume with the shape and atoms relaxed, at 0 K", "program": "dft", "known_error": "In our tests of r²SCAN on nine mostly stiff crystals without moments, the gap's dE/d ln V was on average 1.0 eV from the measured one and its dE/dP 7 meV per GPa, though a soft crystal's error per GPa can be many times that."}, "notes": ["The slopes leave out spin–orbit coupling, which can change them.", "The remaining notes are on the crystal's structure and ground state.", "In a wide-gap oxide of Ti, V, Nb, Ta, Mo or W, the gap in r²SCAN is typically 0 to 15% below the measured edge of absorption, by our tests."], "values": {"gap_slope_with_pressure_meV_per_GPa": 18.5, "gap_slope_with_log_volume_eV": -3.3, "least_direct_gap_slope_with_log_volume_eV": -3.67, "hydrostatic_bulk_modulus_GPa": 178}, "structure": {"cell": {"a": 5.72, "c": 7.015}, "sites": [["Sr", "1a", 0, 0, 0], ["Sr", "2d", "1/3", "2/3", 0.3375], ["Hf", "2d", "1/3", "2/3", 0.8277], ["Ti", "1b", 0, 0, 0.5], ["O", "3e", 0.5, 0, 0], ["O", "6i", 0.162, 0.838, 0.66]], "relaxed_in": "r²SCAN", "starting_structure": "a calculated one from the Alexandria database"}, "ground_state": {"method": "r²SCAN", "program": "dft", "energy_above_hull_meV_per_atom": 31, "band_gap_eV": 3.22, "band_gap_with_spin_orbit_eV": 3.19, "magnetic_order": "none"}, "notes_on_the_results": {"notes": ["With 2% less and more volume (steps of 0.02 in ln V), and the shape and atoms relaxed, the pressure changes by +3.72 and −3.41 GPa, which is a bulk modulus of 178 GPa. Each 1% of volume changes a by 0.33% and c by 0.34%.", "The r²SCAN gap changes by +66 meV when squeezed and by −67 meV when stretched, so dE/d ln V is −3.30 eV and dE/dP is 18.5 meV per GPa.", "The least direct gap changes by +73 meV when squeezed and by −74 meV when stretched, so its dE/d ln V is −3.67 eV and its dE/dP is 20.6 meV per GPa."]}, "run_times": {"this_property": ["r²SCAN relaxation in a fixed cell, 5 runs (15 atoms, 243 k-points): from 10 s (1 step) to 17 s (5 steps) on 16 vCPUs (AMD EPYC), summing to 65 s.", "r²SCAN single point with band energies, 3 runs (15 atoms, 4×4×4 k-mesh): from 15 s (bands at 37 k-points) to 16 s (bands at 52 k-points) on 4 vCPUs (AMD EPYC), summing to 46 s.", "Together these used 20 vCPU-minutes."]}}